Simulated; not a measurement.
{"formula": "La3Pd2Sn3", "space_group": "Cmcm", "property": "orbital make-up of the electronic states", "method": {"name": "r²SCAN, with Löwdin's projections of the states", "program": "our DFT code", "known_error": "In our tests on 61 crystals, our DFT code and VASP agreed within 0.05 eV on a centre and 1 point on a share nine times in ten, but another choice of orbitals often changes a share by 10 to 60% of itself, and typically moves a centre by 0.1 eV, or by 0.3 for an early metal's d and 0.7 for a metal's p."}, "notes": ["Our DFT code projects the states on free atoms' orbitals, made orthogonal by Löwdin's method, and our own script averages over energy, so counts and shares are approximate.", "A shell's centre is the mean energy of the middle 80% of its filled states, over all its element's atoms, and its marks are the means around their 10% and 90% points. Its count includes its share of the bonds, so a formally empty shell has one too.", "Energies are from the Fermi level, and states are counted down to −12 eV, or −17 for La 5d, Sn 5s and Sn 5p. A shell may have gaps between its marks, so its centre is a mean and needn't be a level. Weight in a distant band can pull a mark far out, and the centre too.", "Densities of states are of both spins, and are converged to about 5%, except beside narrow peaks and in dips. Those at the Fermi level are averaged over about 0.1 eV, so beside a steep edge they take in its tail.", "The rest of the states lies in shells that aren't named, such as most elements' outer s, or in no orbital, as between the atoms. Most metals' empty p shells aren't projected on, so their neighbours' counts and shares take in part of that weight.", "The d shell of La is wide enough to take in part of the neighbours' states, so its weight in the filled states and at the Fermi level can be too high.", "The f shell of La is empty in the free atom, so its count is mixed in from other states, and its weight in the filled states and at the Fermi level depends much on the projection.", "These states are calculated without spin–orbit coupling, which would split Sn 5p."], "values": {"filled_shells": {"La 5d": {"electrons_per_atom": 2.0, "centre_eV": -2.03, "lower_mark_eV": -6.0, "upper_mark_eV": -0.3}, "La 4f": {"electrons_per_atom": 0.2, "centre_eV": -1.43, "lower_mark_eV": -4.1, "upper_mark_eV": -0.2}, "Pd 4d": {"electrons_per_atom": 9.3, "centre_eV": -2.99, "lower_mark_eV": -3.8, "upper_mark_eV": -1.8}, "Sn 5s": {"electrons_per_atom": 1.3, "centre_eV": -7.32, "lower_mark_eV": -8.5, "upper_mark_eV": -3.8}, "Sn 5p": {"electrons_per_atom": 2.8, "centre_eV": -2.06, "lower_mark_eV": -4.1, "upper_mark_eV": -0.5}}, "states_at_the_fermi_level_per_eV_per_atom": 0.39, "mean_states_per_eV_per_atom_in_ranges_from_the_fermi_level": {"−1.5 to 0 eV": 0.74, "−0.3 to 0 eV": 0.56, "0 to 0.3 eV": 0.31, "0 to 1.5 eV": 0.62}, "shares_at_the_fermi_level_percent": {"La 5d": 45, "Sn 5p": 30, "Pd 4d": 11, "La 4f": 6, "Sn 5s": 2, "the rest": 6}, "states_at_the_fermi_level_per_eV_per_atom_of_its_element": {"La 5d": 0.46, "La 4f": 0.063, "Pd 4d": 0.17, "Sn 5s": 0.016, "Sn 5p": 0.31}}, "structure": {"cell": {"a": 4.721, "b": 11.319, "c": 15.935}, "sites": [["La", "4c", 0, 0.1329, 0.25], ["La", "8f", 0, 0.4058, 0.1072], ["Pd", "8f", 0, 0.3027, 0.6033], ["Sn", "4c", 0, 0.8362, 0.25], ["Sn", "8f", 0, 0.1202, 0.038]], "relaxed_in": "r²SCAN", "starting_structure": "a calculated one from the Alexandria database"}, "ground_state": {"method": "r²SCAN", "program": "our DFT code", "energy_above_hull_meV_per_atom": 9, "magnetic_order": "none"}, "notes_on_the_results": {"notes": ["Within 1.5 eV of the Fermi level the density of states, per eV and atom and averaged over about 0.1 eV, is highest (0.95) at −0.65 eV. Within 1.5 eV of the Fermi level it is lowest (0.25) at +1.05 eV."]}, "run_times": {"this_property": ["Our DFT code, r²SCAN single point with density of states (16 atoms, 192 k-points, 1,125-point k-mesh for the density of states): 87 s on 16 vCPUs (AMD EPYC)."]}}